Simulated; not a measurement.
{"formula": "BaCeS3", "space_group": "Pnma", "property": "refractive index and optical absorption", "method": {"name": "r²SCAN+rVV10 by independent particles, moved to HSE06's gap, without excitons, local fields, phonons or spin–orbit coupling", "program": "dft", "known_error": "In our tests on 54 crystals with direct gaps over 1.2 eV, it missed the refractive index measured below the gap by 3% on average, while Abbe numbers were about a quarter too high, and absorption near the edge was often only half the measured."}, "notes": ["r²SCAN+rVV10 misplaces the f levels of Ce, so the transitions from or to them are unreliable.", "The onsets share the error of HSE06's gap. In our three tests on gaps that end in an empty f level, HSE06 without spin–orbit coupling lay 0 to 1.1 eV above the measured optical gap.", "Coordinates of k are in the reciprocal axes of the conventional cell.", "The remaining notes are on the crystal's structure and ground state.", "r²SCAN leaves the 4f electron of trivalent Ce at the Fermi level, which can make an insulator a metal. A partly filled 4f shell has several states in r²SCAN, and a calculation can end in one that is up to 0.1 eV per atom above the lowest.", "The gap in r²SCAN+rVV10 is typically 20 to 30% too narrow, by our tests."], "caution": "Some of these results are doubtful; see the notes after them.", "values": {"refractive_index_at_long_wavelengths": 2.56, "electronic_permittivity": 6.55, "refractive_index_at_589_nm": 3.1, "refractive_index_at_589_nm_by_polarisation": {"along a": 3.12, "along b": 3.11, "along c": 3.07}, "birefringence_at_long_wavelengths": 0.019, "birefringence_at_589_nm": 0.055, "abbe_number": null, "onset_of_direct_absorption_at_1_per_μm_eV": 2.25, "onset_above_band_gap_eV": 0.09, "onset_of_direct_absorption_at_10_per_μm_eV": 2.31, "direct_absorption_at_589_nm_per_μm": 0, "efficiency_of_an_ideal_solar_cell_0.5_μm_thick_by_direct_absorption_percent": 16.9}, "structure": {"cell": {"a": 7.536, "b": 10.393, "c": 7.211}, "sites": [["Ba", "4c", 0.065, 0.25, 0.4813], ["Ce", "4a", 0, 0, 0], ["S", "4c", 0.4764, 0.25, 0.5922], ["S", "8d", 0.2012, 0.5484, 0.6989]], "relaxed_in": "r²SCAN+rVV10", "starting_structure": "a calculated one from the Alexandria database"}, "ground_state": {"method": "r²SCAN+rVV10", "program": "dft", "energy_above_hull_meV_per_atom": 19, "magnetic_order": "none"}, "notes_on_the_results": {"notes": ["Every transition is moved up by 0.84 eV, which makes the least direct gap 2.21 eV, as in HSE06. The band gap in HSE06 is 2.16 eV, and without phonons nothing is absorbed between the two.", "The transition across r²SCAN+rVV10's least direct gap, at a point near k = (0.25, 0, 0), is forbidden or nearly so: its Kane energy 2|p|²/m is under 0.01 eV. The first transition at that point whose mean Kane energy is 1 eV or more lies 1.33 eV higher.", "The polarisations' onsets lie close together: their spread, from where one reaches 1 per μm to where all do, is 0.01 eV.", "Up to 9 eV, the mean ε₂, smoothed by 0.1 eV, has peaks of 6.5 at 2.6 eV, 5.5 at 3.6 eV, 6.0 at 6.1 eV and 6.1 at 8.1 eV.", "The mean index rises by 0.3392 from 656 to 486 nm, for an Abbe number of 6.2, which doesn't count, since the crystal absorbs at or near those wavelengths.", "Sunlight (AM1.5G) offers 11.3 mA/cm² above the band gap of 2.16 eV, of which a film 500 nm thick on a mirror, with no reflection at its front, absorbs 9.9. With only the radiative loss of a perfect absorber with that gap, a film's efficiency would be 16.9%.", "Spin–orbit coupling, which is left out, narrows the least direct gap by 0.13 eV, and may move the onsets by as much. The absorption at 589 nm could then be much stronger.", "The remaining notes are on the crystal's structure and ground state.", "Its Ce comes out tetravalent, with no moment, which is doubtful in a compound without N, O, F or Cl: in our tests Ce was trivalent in all 30 such compounds that had a gap and a measured structure, though most of their formulas ask for that. So the real crystal, if it exists, may have moments on Ce, and then a narrower gap or none, whatever the method's usual error."]}, "run_times": {"this_property": ["HSE06 single point with band energies (20 atoms, 36 k-points, bands at 7 k-points): 5.2 min on 32 vCPUs (Intel Xeon).", "r²SCAN+rVV10 single point with independent-particle optics (20 atoms, 36 k-points, 18-point k-mesh for the optics, 248 bands, k·p interpolation between the k-points): 4.2 min on 4 vCPUs (Intel Xeon).", "r²SCAN+rVV10 single point with independent-particle optics (20 atoms, 36 k-points, 1 k-point for the optics, 99 empty bands): 1.9 min on 4 vCPUs (Intel Xeon).", "Together these used 3.2 vCPU-hours."]}}